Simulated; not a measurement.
{"formula": "Lu2ZnO4", "space_group": "C2/m", "property": "surface energy and band edges", "of": {"face": "(3 1 1)", "termination": "2 Lu, with ZnO4 at 0.19 Å beneath it as cut"}, "method": {"name": "r²SCAN on a slab, with HSE06 for the band edges that are marked so", "program": "dft", "known_error": "In our tests on ten faces, ionisation energies were on average 0.4 eV off in HSE06 and 0.8 in r²SCAN, and up to 1.1 and 1.7 too low (MgO), and seven faces' affinities 0.3 and 0.4 eV off on average, and up to 0.9 and 1.2; the surface energy is untested."}, "notes": ["The band edges are the crystal's own, and leave out the face's states in the gap.", "The cut breaks 14.2 Lu–O (2.17 to 2.42 Å) and 2.4 Zn–O (2.24 Å) bonds per nm², for the two new faces together.", "The slab is bare and stoichiometric. A learned potential (PET-OMat) chose its cut and starting positions, from which r²SCAN relaxed it, with its middle held. A reconstruction may have been missed.", "The remaining notes are on the crystal's structure and ground state.", "The gap in r²SCAN is typically 20 to 30% too narrow, by our tests."], "caution": "The crystal's structure or ground state is in some doubt; see the notes after the results.", "values": {"surface_energy_J_per_m2": 1.06, "ionisation_energy_eV": 5.3, "electron_affinity_eV": 2.07, "ionisation_energy_hse06_eV": 6.03, "electron_affinity_hse06_eV": 1.63, "gap_at_face_eV": 3.07, "filled_surface_states_above_valence_top_eV": 0.16, "tensile_surface_stress_averaged_over_directions_N_per_m": 0.6, "outer_atoms_move_out_from_slab_middle_A": {"Lu": -0.3}}, "structure": {"cell": {"a": 13.191, "b": 3.449, "c": 9.628, "beta": 121.97}, "sites": [["Lu", "4i", 0.1124, 0, 0.4523], ["Lu", "4i", 0.3426, 0, 0.1866], ["Zn", "4i", 0.3508, 0, 0.7909], ["O", "4i", 0.0823, 0, 0.654], ["O", "4i", 0.2536, 0, 0.3692], ["O", "4i", 0.3001, 0, 0.9357], ["O", "4i", 0.4573, 0, 0.721]], "relaxed_in": "r²SCAN", "starting_structure": "a guess, made by putting other elements into a structure that a learned potential had relaxed, and scaling its cell", "slab": {"atoms": 112, "thickness_A": 17.6, "surface_cell": {"a": 8.38, "b": 10.23, "gamma": 79.4}}}, "ground_state": {"method": "r²SCAN", "program": "dft", "energy_above_hull_meV_per_atom": 79, "magnetic_order": "none"}, "notes_on_the_results": {"notes": ["Another cut of this face gives 1.17 J/m².", "The remaining notes are on the crystal's structure and ground state.", "The crystal's relaxation moved far from the starting structure."]}, "run_times": {"this_property": ["The learned potential PET-OMat, first guess at the structure, which DFT may not use (14 atoms): 10 s on 4 vCPUs (Intel Xeon).", "The learned potential PET-OMat, screening and relaxations of candidate slabs, 3 runs (at most 128 atoms): from 60 s (1 face) to 6.9 min (16 faces) on 16 vCPUs (AMD EPYC), summing to 9.0 min.", "r²SCAN relaxation in a fixed cell, 8 runs (cell with vacuum): from 20 s (28 atoms, 10 k-points, 5 steps) to 94 s (112 atoms, 4 k-points, 5 steps) on 16 vCPUs (Intel Xeon), summing to 6.0 min.", "r²SCAN single point, 7 runs: from 19 s (14 atoms, 54 k-points) to 52 s (28 atoms, 18 k-points, cell with vacuum) on 4 vCPUs (Intel Xeon), summing to 3.7 min.", "r²SCAN single point, 8 runs (cell with vacuum): from 20 s (42 atoms, 18 k-points) to 89 s (112 atoms, 6 k-points) on 16 vCPUs (Intel Xeon), summing to 6.7 min.", "r²SCAN single point with band energies, 4 runs (cell with vacuum): from 62 s (42 atoms, 18 k-points, bands at 31 k-points) to 3.3 min (112 atoms, 6 k-points, bands at 17 k-points) on 16 vCPUs (Intel Xeon), summing to 8.6 min.", "r²SCAN single point with band energies, 2 runs (14 atoms, bands at 1 k-point): 10 s (36 k-points) and 12 s (48 k-points) on 4 vCPUs (Intel Xeon).", "HSE06 single point with band energies (14 atoms, 36 k-points, bands at 1 k-point): 18 s on 16 vCPUs (Intel Xeon).", "HSE06 single point, 4 runs (cell with vacuum): from 60 s (28 atoms, 8 k-points) to 6.4 min (70 atoms, 4 k-points) on 16 vCPUs, summing to 12 min.", "Together these used 12 vCPU-hours.", "These runs were for 4 cuts of its faces together."]}}